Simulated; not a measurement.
{"formula": "VC10N2H8F3", "space_group": "I222", "property": "dielectric response", "method": {"name": "r²SCAN+rVV10 finite displacements for the vibrations and the Born charges, by forces and Berry phases, and HSE06 perturbation theory for the electronic permittivity, at 0 K, in its magnetic order and averaged over that order's domains", "program": "dft", "known_error": "In our tests of this method on magnetic insulators in which HSE06 gave a value, most of them with a U, the electronic permittivity was typically 5% from the measured one (12 crystals, whose mean errors reached 10%), and the static one typically 7% (15, many measured at room temperature, whose mean errors reached 21%), but no tested crystal was molecular or hydrogen-bonded or was made of layers or chains."}, "notes": ["Perturbation theory here doesn't take r²SCAN with spin, so the electronic permittivity is HSE06's, on the same structure.", "Harmonic stretches of bonds to H lie several per cent above the real ones.", "Any group that turns in the real crystal, and would add to the static permittivity, is held here in one orientation.", "The indices and the reflectance, at normal incidence, hold well below the gap and above the vibrations, and the polarisability is by Clausius and Mossotti's relation. A single permittivity is a mean over directions, and the single index and the reflectance follow from the mean electronic permittivity. The principal indices are listed lowest first, and the birefringence is their spread.", "Tensors have x along a and y in the plane of a and b, and a Born tensor is that of the atom at its site's listed position, with a row for each direction of the field. An element's sites are numbered in the structure's order.", "The listed frequencies are harmonic, at Γ and transverse, with each degenerate set given once. Stability away from Γ wasn't calculated.", "The static permittivity is for a cell that keeps its shape, so it leaves out any part from a piezoelectric strain.", "The remaining notes are on the crystal's structure and ground state.", "Without a U, the gap in r²SCAN+rVV10 of a compound with moments on an open d shell can be several times too narrow.", "r²SCAN+rVV10 can choose the wrong magnetic order, or give one to a crystal that really has none."], "caution": "Some of these results are doubtful; see the notes after them.", "structure": {"cell": {"a": 3.846, "b": 10.69, "c": 11.283}, "sites": [["N", "4i", 0, 0, 0.1877], ["H", "8k", 0.1985, 0.1888, 0.4164], ["H", "8k", 0.1913, 0.1794, 0.1954], ["V", "2a", 0, 0, 0], ["C", "4i", 0, 0, 0.4348], ["C", "8k", 0.1066, 0.1008, 0.2487], ["C", "8k", 0.1069, 0.1054, 0.3712], ["F", "2b", 0.5, 0, 0], ["F", "4g", 0, 0.1743, 0]], "relaxed_in": "r²SCAN+rVV10", "starting_structure": "a measured one from the Crystallography Open Database"}, "values": {"static_permittivity": 4.17, "electronic_permittivity": 2.96, "ionic_permittivity": 1.21, "refractive_index": 1.72, "principal_refractive_indices": [1.497, 1.695, 1.943], "birefringence": 0.446, "reflectance_below_the_gap": 0.07, "electronic_polarisability_Å3_per_formula_unit": 21.9, "static_permittivity_tensor": [[4.43, 0, 0], [0, 3.85, 0], [0, 0, 4.24]], "electronic_permittivity_tensor": [[2.24, 0, 0], [0, 2.87, 0], [0, 0, 3.77]], "born_charges_e": [{"site": "N", "mean": -0.36, "tensor": [[-0.27, -0.05, 0], [-0.05, -0.3, 0], [0, 0, -0.51]]}, {"site": "H1", "mean": 0.23, "tensor": [[0.23, 0.06, 0.05], [0.08, 0.3, 0.07], [0.04, 0.04, 0.16]]}, {"site": "H2", "mean": 0.12, "tensor": [[0.15, -0.04, 0.02], [-0.04, 0.1, 0.06], [0.03, 0, 0.12]]}, {"site": "V", "mean": 3.09, "tensor": [[3.78, 0, 0], [0, 3.49, 0], [0, 0, 1.98]]}, {"site": "C1", "mean": 0.3, "tensor": [[0.05, 0.06, 0], [0.08, 0.25, 0], [0, 0, 0.61]]}, {"site": "C2", "mean": 0.14, "tensor": [[0.01, 0.06, -0.09], [0.09, 0.15, -0.33], [-0.1, 0.09, 0.25]]}, {"site": "C3", "mean": -0.28, "tensor": [[-0.13, -0.01, 0.08], [-0.04, -0.21, 0.32], [0.06, 0, -0.52]]}, {"site": "F1", "mean": -1.26, "tensor": [[-2.79, 0, 0], [0, -0.53, 0], [0, 0, -0.46]]}, {"site": "F2", "mean": -1.26, "tensor": [[-0.8, 0, 0.1], [0, -2.1, 0], [0.09, 0, -0.88]]}], "infrared_active_frequencies_cm-1": [77, 102, 106, 126, 134, 154, 180, 194, 204, 214, 228, 242, 282, 310, 331, 397, 402, 524, 544, 581, 595, 652, 668, 693, 758, 777, 847, 905, 921, 1012, 1014, 1016, 1030, 1065, 1103, 1134, 1136, 1241, 1297, 1312, 1361, 1372, 1445, 1459, 1516, 1556, 1584, 1638, 3147, 3148, 3154, 3176, 3178, 3179], "permittivity_that_each_adds": [0.09, 0.0, 0.09, 0.11, 0.06, 0.31, 0.0, 0.0, 0.02, 0.01, 0.06, 0.03, 0.01, 0.0, 0.07, 0.0, 0.01, 0.02, 0.14, 0.05, 0.08, 0.01, 0.0, 0.0, 0.0, 0.0, 0.02, 0.0, 0.0, 0.0, 0.0, 0.0, 0.0, 0.0, 0.0, 0.0, 0.0, 0.0, 0.0, 0.0, 0.0, 0.0, 0.01, 0.0, 0.0, 0.0, 0.0, 0.0, 0.0, 0.0, 0.0, 0.0, 0.0, 0.0], "other_optical_frequencies_cm-1": [93, 380, 410, 520, 792, 908, 1030, 1042, 1101, 1253, 1324, 1541, 1636, 3155, 3181], "highest_polar_longitudinal_frequency_cm-1": 3179}, "ground_state": {"method": "r²SCAN+rVV10", "program": "dft", "energy_above_hull_meV_per_atom": 182, "magnetic_order": "antiferromagnetic"}, "notes_on_the_results": {"notes": ["Light that passes straight through the layers has indices of 1.497 and 1.943, which differ by 0.446.", "For a field straight across the layers the static permittivity is 3.85. Of the 1.21 that the ions add to the mean permittivity, 0.31 comes from the vibration at 154 cm⁻¹ (kinetic energy 65% F, 15% V and 11% C), 0.14 from that at 544 cm⁻¹ (82% F and 18% V) and 0.11 from that at 126 cm⁻¹ (37% F, 36% C and 20% N). The polar vibrations' mean frequency, weighted by what each adds and taken over inverse squares, is 155 cm⁻¹.", "The lowest optical vibration's kinetic energy is 52% C, 24% F and 20% V, and the highest one's 91% H.", "Where the gap without exact exchange is narrow or closed, as it is here, HSE06's electronic permittivity can be far off.", "For comparison, the crystal was relaxed again and calculated wholly in PBEsol, with a U of 2.4 eV on V, without dispersion forces. Its volume there is 3.2% larger. Its gap on the k-mesh is then 1.55 eV. That gives a mean electronic permittivity of 3.21 and a static one of 4.64, with the lowest vibration at 74 cm⁻¹. That relaxation, and any run in PBEsol with phonons or Berry phases, count in this record's times, but not in its values."]}, "run_times": {"this_property": ["r²SCAN+rVV10 finite-difference Γ-point phonons with their ground state (48 atoms, 48 k-points, spin-polarised): 31 min on 16 vCPUs (AMD EPYC).", "r²SCAN+rVV10 single point with Berry-phase polarisation, 73 runs (48 atoms, 5×5×5 k-mesh, spin-polarised): 32 s to 2.1 min each on 16 vCPUs (AMD EPYC), summing to 1.8 h.", "HSE06 single point (48 atoms, 18 k-points, spin-polarised): 78 s on 16 vCPUs (AMD EPYC).", "HSE06 DFPT permittivity and Born charges with their ground state (48 atoms, 18 k-points, further k-points of its own for the field's response, spin-polarised): 5.9 min on 32 vCPUs (AMD EPYC).", "PBEsol+U single point, 2 runs (48 atoms, 24 k-points, spin-polarised): 9 to 10 s each on 16 vCPUs (AMD EPYC).", "PBEsol+U search for the lowest filling of the orbitals (48 atoms, 9 k-points, spin-polarised, light settings): 84 s on 4 vCPUs (AMD EPYC).", "PBEsol+U relaxation, 2 runs (48 atoms, spin-polarised): 33 s (24 k-points, 10 steps) and 33 s (100 k-points, 2 steps) on 16 vCPUs (AMD EPYC).", "PBEsol+U single point with band energies, 3 runs (48 atoms, 100 k-points, spin-polarised): from 44 s (bands at 17 k-points) to 75 s (bands at 69 k-points) on 16 vCPUs (AMD EPYC), summing to 2.8 min.", "PBEsol+U DFPT Γ-point phonons, permittivity and Born charges with their ground state (48 atoms, 36 k-points, further k-points of its own for the field's response, spin-polarised): 9.7 min on 16 vCPUs (AMD EPYC).", "Together these used 44 vCPU-hours."]}}